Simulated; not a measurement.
{"formula": "TlAgMgF6", "space_group": "P4_2nm", "property": "Bader charges", "method": {"name": "r²SCAN, with Bader's analysis of the density", "program": "our DFT code", "known_error": "In our tests on over 100 crystals, our DFT code's and VASP's mean charges of an element differed by 0.01 e in the median, and by about 0.3 e at most, in perchlorates, where our DFT code's match a calculation with all the electrons."}, "notes": ["A Bader charge is not an oxidation state: in a salt it's usually smaller, and in an alloy it also counts how the atoms share the space.", "Our own script averages the atoms' charges, and gives any maximum of the density on a bond between two like atoms of a non-metal or metalloid to those atoms.", "The values leave out spin–orbit coupling.", "The remaining notes are on the crystal's structure and ground state.", "r²SCAN puts Cu's and Ag's filled d levels too high, so such a compound's gap is typically 1 to 2 eV too narrow, and can close."], "structure": {"cell": {"a": 5.084, "c": 10.063}, "sites": [["Tl", "2a", 0, 0, 0], ["Ag", "2a", 0, 0, 0.3299], ["Mg", "2a", 0, 0, 0.663], ["F", "4c", 0.1748, 0.1748, 0.8204], ["F", "4c", 0.2004, 0.2004, 0.5248], ["F", "4c", 0.2243, 0.2243, 0.1464]], "relaxed_in": "r²SCAN", "starting_structure": "a calculated one from the Alexandria database"}, "values": {"mean_charges_e": {"Tl": 1.95, "Ag": 0.82, "Mg": 1.8, "F": -0.76}, "mean_basin_volumes_Å3": {"Tl": 15.4, "Ag": 19.2, "Mg": 4.6, "F": 15.1}}, "ground_state": {"method": "r²SCAN", "program": "our DFT code", "energy_above_hull_meV_per_atom": 47, "magnetic_order": "none"}, "run_times": {"this_property": ["Our DFT code, r²SCAN single point with Bader charges (18 atoms, 144 k-points): 71 s on 4 vCPUs (Intel Xeon)."]}}